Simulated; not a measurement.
{"formula": "Cu7Ag2Au2", "space_group": "P-1", "property": "relaxed structure and formation energy", "method": {"name": "r²SCAN", "program": "dft", "known_error": "On alloys and other crystals with few anions or none in our tests, it missed measured formation enthalpies by 0.05 eV per atom and volumes by 1.5% on average. Its competing phases and elements may have used any of our builds. Put on one zero, their energies agreed within 0.13 meV per atom in nine of ten, but about one magnetic run in fifty ended in another state."}, "notes": ["A learned potential took the relaxation's first steps, and DFT finished it. No distortion of lower symmetry was looked for, except any that an order of spins or orbitals brings, so the crystal may be unstable against one.", "The values with spin–orbit coupling rest on a further run, with no atom moved. All the others leave it out.", "The hull is built from a list of measured and predicted phases of these elements, in the same method. Most of those were relaxed by a learned potential and then loosely by DFT, which in a few left the potential's cell as it was.", "In our tests the cohesive energies of 22 transition metals missed by 0.4 eV per atom on average, and a compound carries its elements' errors in proportion.", "The states at the Fermi level are averaged over about 0.1 eV.", "A label such as Cu1 counts that element's sites, in the structure's order.", "The formation energy is relative to fcc Cu, fcc Ag and fcc Au.", "Our list of phases has no other structure of this formula, so none was compared."], "values": {"formation_energy_eV_per_atom": 0.081, "energy_above_hull_meV_per_atom": 116, "cohesive_energy_eV_per_atom": 3.54, "band_gap_eV": 0.0, "states_at_fermi_level_per_eV_per_atom": 0.28, "unenhanced_sommerfeld_coefficient_mJ_per_K2_per_mol_of_atoms": 0.67, "density_g_per_cm3": 11.31, "volume_Å3_per_atom": 14.08, "magnetic_order": "none", "formation_energy_with_spin_orbit_eV_per_atom": 0.076, "band_gap_with_spin_orbit_eV": 0.0, "states_at_fermi_level_with_spin_orbit_per_eV_per_atom": 0.28, "dimensions_of_bonding": 3, "is_polar": false, "nearest_neighbours_Å": {"Cu–Cu": 2.45, "Cu–Au": 2.57, "Cu–Ag": 2.62}, "neighbours": {"Cu1": "4 Cu (2 at 2.46 and 2 at 2.68 Å), 2 Au at 2.57 Å and 4 Ag (2 at 2.62 and 2 at 2.82 Å)", "Cu2": "6 Cu at 2.48 to 2.84 Å, 2 Ag at 2.65 and 2.81 Å and 3 Au (2 at 2.69 and 1 at 2.86 Å)", "Cu3": "6 Cu at 2.48 to 2.84 Å, 3 Au (1 at 2.60, 1 at 2.61 and 1 at 2.68 Å) and 2 Ag at 2.64 and 3.06 Å", "Cu4": "5 Cu at 2.45 to 2.68 Å, 3 Ag (1 at 2.62, 1 at 2.69 and 1 at 2.71 Å) and 2 Au at 2.63 and 2.78 Å", "Ag": "9 Cu at 2.62 to 3.06 Å, 3 Au (1 at 2.81, 1 at 2.96 and 1 at 3.05 Å) and 1 Ag at 2.99 Å", "Au": "9 Cu at 2.57 to 2.86 Å and 3 Ag (1 at 2.81, 1 at 2.96 and 1 at 3.05 Å)"}, "shortest_distances_of_other_pairs_Å": {"Au–Au": 3.97}, "lowest_mixture_of_other_formulas": [{"formula": "Cu3Au", "space_group": "Pm-3m", "share_of_atoms": 0.485, "formation_energy_eV_per_atom": -0.041, "structure_is_from": "the Materials Project"}, {"formula": "Cu", "share_of_atoms": 0.273}, {"formula": "Ag3Au", "space_group": "Pm-3m", "share_of_atoms": 0.242, "formation_energy_eV_per_atom": -0.059, "structure_is_from": "the Materials Project"}], "energy_above_that_mixture_meV_per_atom": 116}, "structure": {"cell": {"a": 4.5, "b": 4.547, "c": 7.792, "alpha": 90.45, "beta": 94.51, "gamma": 102.98}, "sites": [["Cu", "1a", 0, 0, 0], ["Cu", "2i", 0.1172, 0.7761, 0.5207], ["Cu", "2i", 0.4172, 0.3064, 0.6099], ["Cu", "2i", 0.478, 0.7441, 0.0592], ["Ag", "2i", 0.0443, 0.4818, 0.8126], ["Au", "2i", 0.3606, 0.1441, 0.2748]], "relaxed_in": "r²SCAN", "before_relaxation": {"source": "a calculated one from the Alexandria database", "space_group": "P-1", "cell": {"a": 4.544, "b": 4.632, "c": 7.879, "alpha": 91.36, "beta": 94.32, "gamma": 102.77}, "sites": [["Cu", "1a", 0, 0, 0], ["Cu", "2i", 0.1137, 0.7759, 0.5233], ["Cu", "2i", 0.4221, 0.3071, 0.6117], ["Cu", "2i", 0.4802, 0.7462, 0.058], ["Ag", "2i", 0.0411, 0.4797, 0.8127], ["Au", "2i", 0.3586, 0.1419, 0.2765]]}}, "notes_on_the_results": {"notes": ["No lower state came from starting with parallel spins."]}, "run_times": {"relaxation_and_ground_state": ["The learned potential PET-MAD, first guess at the structure, which DFT may not use (11 atoms): 18 s on 4 vCPUs (Intel Xeon).", "r²SCAN single point (11 atoms, 60 k-points, spin-polarised): 15 s on 4 vCPUs (Intel Xeon).", "r²SCAN single point, 4 runs (11 atoms): from 10 s (224 k-points, light settings) to 30 s (616 k-points) on 16 vCPUs (Intel Xeon), summing to 75 s.", "r²SCAN relaxation, 2 runs (11 atoms): 23 s (256 k-points, 6 steps) and 34 s (616 k-points, 4 steps) on 16 vCPUs (Intel Xeon).", "r²SCAN single point with band energies (11 atoms, 320 k-points, bands at 754 k-points): 32 s on 16 vCPUs (Intel Xeon).", "r²SCAN single point with density of states (11 atoms, 120 k-points, 960-point k-mesh for the density of states): 18 s on 16 vCPUs (Intel Xeon).", "r²SCAN+SOC single point with density of states (11 atoms, 120 k-points, 960-point k-mesh for the density of states): 2.1 min on 16 vCPUs (Intel Xeon).", "Together these used 85 vCPU-minutes."]}}